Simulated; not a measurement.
{"material": "Hf in Cu", "family": "solutes and stacking faults in copper", "design": {"metal": "Cu", "solute": "Hf"}, "subject": "A solute's effect on the intrinsic stacking fault of an fcc metal", "method": "The DFT code: r²SCAN with PAW at 420 eV and Gaussian smearing of 0.2 eV, extrapolated to none. Periodic stacks of six close-packed layers of four atoms, with and without an intrinsic fault, have their atoms relaxed in a fixed cell, on a mesh of 15×15×5 k-points, or 17×17×6 in Cu. A solute's volume comes from the stress in a cube of 108 atoms, which the learned potential PET-OMat relaxes first. It has 6×6×6 k-points, or 3×3×3 where a solute off centre leaves too little symmetry, which moved three solutes' volumes by 0.3 to 0.8 Å³. Solutes from Ti to Co, Nb to Ru and Ta to Os are given a starting spin. If PET-OMat finds that a rattle lowers any stack with the solute, all four start from its rattled minima. Those stacks, and the ones with spin in Ag or Au, have 11×11×4 k-points, or 13×13×5 in Cu. Those with Fe or Co have 9×9×3, which moved their unrelaxed slopes by under 0.2 mJ/m². They are also relaxed from four random fillings of that atom's d shell, and the lowest state counts.", "check_against_measurements": {"summary": "Six pure metals' faults were compared with the medians of electron microscopy's values (among them Cockayne 1971, Stobbs 1971, Jenkins 1972, Carter 1977, Mills 1989 and Balk 2001), and the ratio between two of them was about 30% off. Five solutes' slopes were 1.6 mJ/m² off for each at.%, against 2.7 for predicting no change: Sn in Ag (Ruff 1967), and in Cu, where ours were all steeper, Al (Carter 1977 and others), Mn (Phil. Mag. A 56, 161, 1987), Zn (Howie 1961) and Ge (J. Phys. Soc. Japan 18 Suppl. II, 118, 1963), the last two being single alloys of 8 to 10 at.% that we set against other studies' pure Cu. A sixth, Mg in Al (Kritzinger 1967), whose measured change is within its own error, was missed by 36. Those slopes took the pure metal as the zero. After tests in thicker stacks the third layer replaced it, and the same five are then 0.95 mJ/m² off, which is no fresh test. Differences between solutes were tested only within Cu, while nothing checks a solute in Au or the added volume.", "properties": {"slope of the stacking-fault energy": {"bar": "missed, with an error of 1.6 mJ/m² on five solutes in Cu and Ag, which is just at the bar and beats the 2.7 of predicting no change, though counting an imprecise measurement in Al would make both about 15, and the slope's zero has since been changed", "least_change_taken_as_resolved": "2.4 mJ/m² per at.%"}}}, "limits": "All is at 0 K. The solute takes the place of a metal atom and lies at random, so it doesn't gather at the fault, and whether it would dissolve or precipitate isn't tested. Each solute has six images of itself two bond lengths away in its layer, with their spins parallel. The third layer is the slope's zero, which leaves out whatever the solute does from afar, as by swelling the lattice. For six solutes in Cu, five of them picked since their third layer lay far from the pure metal's value, stacks of twelve layers gave slopes within 1.0 mJ/m² of these with their own farthest layer as the zero, and within 2.6 with the pure metal as the zero. All four slopes that were checked in Cu were 0.4 to 1.2 mJ/m² too negative, so the sign of a slope smaller than that is unsure. Lower states are sought only in the stacks with Fe or Co, from four other starts, which may miss one. Any other cell with spin starts from one state.", "values": [{"property": "volume that one dissolved atom adds", "value": 10.767, "unit": "Å³"}, {"property": "stacking-fault energy of the pure metal", "value": 51.074, "unit": "mJ/m²"}, {"property": "slope of the stacking-fault energy", "value": -1.235, "unit": "mJ/m² per at.%"}], "report": "Cu is fcc here, with a = 3.577 Å and a bulk modulus of 163 GPa.\nIn the grain, Hf (in place of one Cu, 12 neighbours at 2.62 Å and the next at 3.57) changes the volume by +10.77 Å³, or +94% of one Cu atom's. The learned potential PET-OMat relaxed that cell, and r²SCAN relaxed it further.\nAt 0 K, the intrinsic stacking fault of pure Cu costs 51.1 mJ/m². With Hf as a quarter of the first, second or third layer from the fault, it costs 17.9, 14.2 or 23.8. In so thin a stack the solute's images can shift all three alike, so the third is taken as the zero. A random solution has the first two's differences from it on both sides of the fault, so each at.% changes the fault's energy by -1.23 mJ/m².", "cells": [{"cell": "clean grain", "dft_version": "0.2.0", "k_mesh": [6, 6, 6], "energy_eV": -716173.368090774, "stress_GPa": [[-0.0239, 0.0, -0.0], [0.0, -0.0239, -0.0], [-0.0, -0.0, -0.0239]], "total_site_moment_bohr_magnetons": 0.0, "start_made_by": "the ideal lattice", "start_angstrom": {"symbols": ["Cu", "Cu", "Cu", "Cu", "Cu", "Cu", "Cu", "Cu", "Cu", "Cu", "Cu", "Cu", "Cu", "Cu", "Cu", "Cu", "Cu", "Cu", "Cu", "Cu", "Cu", "Cu", "Cu", "Cu", "Cu", "Cu", "Cu", "Cu", "Cu", "Cu", "Cu", "Cu", "Cu", "Cu", "Cu", "Cu", "Cu", "Cu", "Cu", "Cu", "Cu", "Cu", "Cu", "Cu", "Cu", "Cu", "Cu", "Cu", "Cu", "Cu", "Cu", "Cu", "Cu", "Cu", "Cu", "Cu", "Cu", "Cu", "Cu", "Cu", "Cu", "Cu", "Cu", "Cu", "Cu", "Cu", "Cu", "Cu", "Cu", "Cu", "Cu", "Cu", "Cu", "Cu", "Cu", "Cu", "Cu", "Cu", "Cu", "Cu", "Cu", "Cu", "Cu", "Cu", "Cu", "Cu", "Cu", "Cu", "Cu", "Cu", "Cu", "Cu", "Cu", "Cu", "Cu", "Cu", "Cu", "Cu", "Cu", "Cu", "Cu", "Cu", "Cu", "Cu", "Cu", "Cu", "Cu", "Cu"], "cell": [[10.7304, 0.0, 0.0], [0.0, 10.7304, 0.0], [0.0, 0.0, 10.7304]], "positions": [[0.0, 0.0, 0.0], [0.0, 1.7884, 1.7884], [1.7884, 0.0, 1.7884], [1.7884, 1.7884, 0.0], [0.0, 0.0, 3.5768], [0.0, 1.7884, 5.3652], [1.7884, 0.0, 5.3652], [1.7884, 1.7884, 3.5768], [0.0, 0.0, 7.1536], [0.0, 1.7884, 8.942], [1.7884, 0.0, 8.942], [1.7884, 1.7884, 7.1536], [0.0, 3.5768, 0.0], [0.0, 5.3652, 1.7884], [1.7884, 3.5768, 1.7884], [1.7884, 5.3652, 0.0], [0.0, 3.5768, 3.5768], [0.0, 5.3652, 5.3652], [1.7884, 3.5768, 5.3652], [1.7884, 5.3652, 3.5768], [0.0, 3.5768, 7.1536], [0.0, 5.3652, 8.942], [1.7884, 3.5768, 8.942], [1.7884, 5.3652, 7.1536], [0.0, 7.1536, 0.0], [0.0, 8.942, 1.7884], [1.7884, 7.1536, 1.7884], [1.7884, 8.942, 0.0], [0.0, 7.1536, 3.5768], [0.0, 8.942, 5.3652], [1.7884, 7.1536, 5.3652], [1.7884, 8.942, 3.5768], [0.0, 7.1536, 7.1536], [0.0, 8.942, 8.942], [1.7884, 7.1536, 8.942], [1.7884, 8.942, 7.1536], [3.5768, 0.0, 0.0], [3.5768, 1.7884, 1.7884], [5.3652, 0.0, 1.7884], [5.3652, 1.7884, 0.0], [3.5768, 0.0, 3.5768], [3.5768, 1.7884, 5.3652], [5.3652, 0.0, 5.3652], [5.3652, 1.7884, 3.5768], [3.5768, 0.0, 7.1536], [3.5768, 1.7884, 8.942], [5.3652, 0.0, 8.942], [5.3652, 1.7884, 7.1536], [3.5768, 3.5768, 0.0], [3.5768, 5.3652, 1.7884], [5.3652, 3.5768, 1.7884], [5.3652, 5.3652, 0.0], [3.5768, 3.5768, 3.5768], [3.5768, 5.3652, 5.3652], [5.3652, 3.5768, 5.3652], [5.3652, 5.3652, 3.5768], [3.5768, 3.5768, 7.1536], [3.5768, 5.3652, 8.942], [5.3652, 3.5768, 8.942], [5.3652, 5.3652, 7.1536], [3.5768, 7.1536, 0.0], [3.5768, 8.942, 1.7884], [5.3652, 7.1536, 1.7884], [5.3652, 8.942, 0.0], [3.5768, 7.1536, 3.5768], [3.5768, 8.942, 5.3652], [5.3652, 7.1536, 5.3652], [5.3652, 8.942, 3.5768], [3.5768, 7.1536, 7.1536], [3.5768, 8.942, 8.942], [5.3652, 7.1536, 8.942], [5.3652, 8.942, 7.1536], [7.1536, 0.0, 0.0], [7.1536, 1.7884, 1.7884], [8.942, 0.0, 1.7884], [8.942, 1.7884, 0.0], [7.1536, 0.0, 3.5768], [7.1536, 1.7884, 5.3652], [8.942, 0.0, 5.3652], [8.942, 1.7884, 3.5768], [7.1536, 0.0, 7.1536], [7.1536, 1.7884, 8.942], [8.942, 0.0, 8.942], [8.942, 1.7884, 7.1536], [7.1536, 3.5768, 0.0], [7.1536, 5.3652, 1.7884], [8.942, 3.5768, 1.7884], [8.942, 5.3652, 0.0], [7.1536, 3.5768, 3.5768], [7.1536, 5.3652, 5.3652], [8.942, 3.5768, 5.3652], [8.942, 5.3652, 3.5768], [7.1536, 3.5768, 7.1536], [7.1536, 5.3652, 8.942], [8.942, 3.5768, 8.942], [8.942, 5.3652, 7.1536], [7.1536, 7.1536, 0.0], [7.1536, 8.942, 1.7884], [8.942, 7.1536, 1.7884], [8.942, 8.942, 0.0], [7.1536, 7.1536, 3.5768], [7.1536, 8.942, 5.3652], [8.942, 7.1536, 5.3652], [8.942, 8.942, 3.5768], [7.1536, 7.1536, 7.1536], [7.1536, 8.942, 8.942], [8.942, 7.1536, 8.942], [8.942, 8.942, 7.1536]]}, "relaxed_by_dft_angstrom": {"symbols": ["Cu", "Cu", "Cu", "Cu", "Cu", "Cu", "Cu", "Cu", "Cu", "Cu", "Cu", "Cu", "Cu", "Cu", "Cu", "Cu", "Cu", "Cu", "Cu", "Cu", "Cu", "Cu", "Cu", "Cu", "Cu", "Cu", "Cu", "Cu", "Cu", "Cu", "Cu", "Cu", "Cu", "Cu", "Cu", "Cu", "Cu", "Cu", "Cu", "Cu", "Cu", "Cu", "Cu", "Cu", "Cu", "Cu", "Cu", "Cu", "Cu", "Cu", "Cu", "Cu", "Cu", "Cu", "Cu", "Cu", "Cu", "Cu", "Cu", "Cu", "Cu", "Cu", "Cu", "Cu", "Cu", "Cu", "Cu", "Cu", "Cu", "Cu", "Cu", "Cu", "Cu", "Cu", "Cu", "Cu", "Cu", "Cu", "Cu", "Cu", "Cu", "Cu", "Cu", "Cu", "Cu", "Cu", "Cu", "Cu", "Cu", "Cu", "Cu", "Cu", "Cu", "Cu", "Cu", "Cu", "Cu", "Cu", "Cu", "Cu", "Cu", "Cu", "Cu", "Cu", "Cu", "Cu", "Cu", "Cu"], "cell": [[10.7304, 0.0, 0.0], [0.0, 10.7304, 0.0], [0.0, 0.0, 10.7304]], "positions": [[-0.0, -0.0, -0.0], [-0.0, 1.7884, 1.7884], [1.7884, -0.0, 1.7884], [1.7884, 1.7884, -0.0], [-0.0, -0.0, 3.5768], [-0.0, 1.7884, 5.3652], [1.7884, -0.0, 5.3652], [1.7884, 1.7884, 3.5768], [-0.0, -0.0, 7.1536], [-0.0, 1.7884, 8.942], [1.7884, -0.0, 8.942], [1.7884, 1.7884, 7.1536], [-0.0, 3.5768, -0.0], [-0.0, 5.3652, 1.7884], [1.7884, 3.5768, 1.7884], [1.7884, 5.3652, -0.0], [-0.0, 3.5768, 3.5768], [-0.0, 5.3652, 5.3652], [1.7884, 3.5768, 5.3652], [1.7884, 5.3652, 3.5768], [-0.0, 3.5768, 7.1536], [-0.0, 5.3652, 8.942], [1.7884, 3.5768, 8.942], [1.7884, 5.3652, 7.1536], [-0.0, 7.1536, -0.0], [-0.0, 8.942, 1.7884], [1.7884, 7.1536, 1.7884], [1.7884, 8.942, -0.0], [-0.0, 7.1536, 3.5768], [-0.0, 8.942, 5.3652], [1.7884, 7.1536, 5.3652], [1.7884, 8.942, 3.5768], [-0.0, 7.1536, 7.1536], [-0.0, 8.942, 8.942], [1.7884, 7.1536, 8.942], [1.7884, 8.942, 7.1536], [3.5768, -0.0, -0.0], [3.5768, 1.7884, 1.7884], [5.3652, -0.0, 1.7884], [5.3652, 1.7884, -0.0], [3.5768, -0.0, 3.5768], [3.5768, 1.7884, 5.3652], [5.3652, -0.0, 5.3652], [5.3652, 1.7884, 3.5768], [3.5768, -0.0, 7.1536], [3.5768, 1.7884, 8.942], [5.3652, -0.0, 8.942], [5.3652, 1.7884, 7.1536], [3.5768, 3.5768, -0.0], [3.5768, 5.3652, 1.7884], [5.3652, 3.5768, 1.7884], [5.3652, 5.3652, -0.0], [3.5768, 3.5768, 3.5768], [3.5768, 5.3652, 5.3652], [5.3652, 3.5768, 5.3652], [5.3652, 5.3652, 3.5768], [3.5768, 3.5768, 7.1536], [3.5768, 5.3652, 8.942], [5.3652, 3.5768, 8.942], [5.3652, 5.3652, 7.1536], [3.5768, 7.1536, -0.0], [3.5768, 8.942, 1.7884], [5.3652, 7.1536, 1.7884], [5.3652, 8.942, -0.0], [3.5768, 7.1536, 3.5768], [3.5768, 8.942, 5.3652], [5.3652, 7.1536, 5.3652], [5.3652, 8.942, 3.5768], [3.5768, 7.1536, 7.1536], [3.5768, 8.942, 8.942], [5.3652, 7.1536, 8.942], [5.3652, 8.942, 7.1536], [7.1536, -0.0, -0.0], [7.1536, 1.7884, 1.7884], [8.942, -0.0, 1.7884], [8.942, 1.7884, -0.0], [7.1536, -0.0, 3.5768], [7.1536, 1.7884, 5.3652], [8.942, -0.0, 5.3652], [8.942, 1.7884, 3.5768], [7.1536, -0.0, 7.1536], [7.1536, 1.7884, 8.942], [8.942, -0.0, 8.942], [8.942, 1.7884, 7.1536], [7.1536, 3.5768, -0.0], [7.1536, 5.3652, 1.7884], [8.942, 3.5768, 1.7884], [8.942, 5.3652, -0.0], [7.1536, 3.5768, 3.5768], [7.1536, 5.3652, 5.3652], [8.942, 3.5768, 5.3652], [8.942, 5.3652, 3.5768], [7.1536, 3.5768, 7.1536], [7.1536, 5.3652, 8.942], [8.942, 3.5768, 8.942], [8.942, 5.3652, 7.1536], [7.1536, 7.1536, -0.0], [7.1536, 8.942, 1.7884], [8.942, 7.1536, 1.7884], [8.942, 8.942, -0.0], [7.1536, 7.1536, 3.5768], [7.1536, 8.942, 5.3652], [8.942, 7.1536, 5.3652], [8.942, 8.942, 3.5768], [7.1536, 7.1536, 7.1536], [7.1536, 8.942, 8.942], [8.942, 7.1536, 8.942], [8.942, 8.942, 7.1536]]}}, {"cell": "grain with one Hf", "site": "in place of one Cu, 12 neighbours at 2.62 Å and the next at 3.57", "energy_from_the_grain_eV": 0.0, "k_mesh": [6, 6, 6], "energy_eV": -725274.8848354333, "stress_GPa": [[-1.4461, 0.0, -0.0], [0.0, -1.4461, -0.0], [-0.0, -0.0, -1.4461]], "total_site_moment_bohr_magnetons": 0.0, "start_made_by": "relaxation in the learned potential PET-OMat", "start_angstrom": {"symbols": ["Hf", "Cu", "Cu", "Cu", "Cu", "Cu", "Cu", "Cu", "Cu", "Cu", "Cu", "Cu", "Cu", "Cu", "Cu", "Cu", "Cu", "Cu", "Cu", "Cu", "Cu", "Cu", "Cu", "Cu", "Cu", "Cu", "Cu", "Cu", "Cu", "Cu", "Cu", "Cu", "Cu", "Cu", "Cu", "Cu", "Cu", "Cu", "Cu", "Cu", "Cu", "Cu", "Cu", "Cu", "Cu", "Cu", "Cu", "Cu", "Cu", "Cu", "Cu", "Cu", "Cu", "Cu", "Cu", "Cu", "Cu", "Cu", "Cu", "Cu", "Cu", "Cu", "Cu", "Cu", "Cu", "Cu", "Cu", "Cu", "Cu", "Cu", "Cu", "Cu", "Cu", "Cu", "Cu", "Cu", "Cu", "Cu", "Cu", "Cu", "Cu", "Cu", "Cu", "Cu", "Cu", "Cu", "Cu", "Cu", "Cu", "Cu", "Cu", "Cu", "Cu", "Cu", "Cu", "Cu", "Cu", "Cu", "Cu", "Cu", "Cu", "Cu", "Cu", "Cu", "Cu", "Cu", "Cu", "Cu"], "cell": [[10.7304, 0.0, 0.0], [0.0, 10.7304, 0.0], [0.0, 0.0, 10.7304]], "positions": [[0.001141, 0.002503, 0.005775], [0.001141, 1.849527, 1.852799], [1.848165, 0.002503, 1.852799], [1.848165, 1.849527, 0.005775], [0.001141, 0.002503, 3.574654], [0.001141, 1.79, 5.370975], [1.788639, 0.002503, 5.370975], [1.800888, 1.80225, 3.598874], [0.001141, 0.002503, 7.167296], [0.001141, 1.849527, 8.889151], [1.848165, 0.002503, 8.889151], [1.800888, 1.80225, 7.143076], [0.001141, 3.571382, 0.005775], [0.001141, 5.367703, 1.793273], [1.800888, 3.595602, 1.805522], [1.788639, 5.367703, 0.005775], [0.001141, 3.605774, 3.609046], [0.001141, 5.367703, 5.370975], [1.795915, 3.584849, 5.370975], [1.795915, 5.367703, 3.588121], [0.001141, 3.605774, 7.132904], [0.001141, 5.367703, 8.948678], [1.800888, 3.595602, 8.936428], [1.795915, 5.367703, 7.153829], [0.001141, 7.164024, 0.005775], [0.001141, 8.885879, 1.852799], [1.800888, 7.139804, 1.805522], [1.848165, 8.885879, 0.005775], [0.001141, 7.129632, 3.609046], [0.001141, 8.945406, 5.370975], [1.795915, 7.150557, 5.370975], [1.800888, 8.933156, 3.598874], [0.001141, 7.129632, 7.132904], [0.001141, 8.885879, 8.889151], [1.800888, 7.139804, 8.936428], [1.800888, 8.933156, 7.143076], [3.57002, 0.002503, 0.005775], [3.59424, 1.80225, 1.805522], [5.366341, 0.002503, 1.793273], [5.366341, 1.79, 0.005775], [3.604412, 0.002503, 3.609046], [3.583487, 1.797277, 5.370975], [5.366341, 0.002503, 5.370975], [5.366341, 1.797277, 3.588121], [3.604412, 0.002503, 7.132904], [3.59424, 1.80225, 8.936428], [5.366341, 0.002503, 8.948678], [5.366341, 1.797277, 7.153829], [3.604412, 3.605774, 0.005775], [3.583487, 5.367703, 1.800549], [5.366341, 3.584849, 1.800549], [5.366341, 5.367703, 0.005775], [3.583945, 3.585306, 3.588578], [3.582621, 5.367703, 5.370975], [5.366341, 3.583983, 5.370975], [5.366341, 5.367703, 3.587255], [3.583945, 3.585306, 7.153372], [3.583487, 5.367703, 8.941402], [5.366341, 3.584849, 8.941402], [5.366341, 5.367703, 7.154695], [3.604412, 7.129632, 0.005775], [3.59424, 8.933156, 1.805522], [5.366341, 7.150557, 1.800549], [5.366341, 8.945406, 0.005775], [3.583945, 7.1501, 3.588578], [3.583487, 8.93813, 5.370975], [5.366341, 7.151423, 5.370975], [5.366341, 8.93813, 3.588121], [3.583945, 7.1501, 7.153372], [3.59424, 8.933156, 8.936428], [5.366341, 7.150557, 8.941402], [5.366341, 8.93813, 7.153829], [7.162663, 0.002503, 0.005775], [7.138443, 1.80225, 1.805522], [8.884518, 0.002503, 1.852799], [8.884518, 1.849527, 0.005775], [7.12827, 0.002503, 3.609046], [7.149196, 1.797277, 5.370975], [8.944044, 0.002503, 5.370975], [8.931795, 1.80225, 3.598874], [7.12827, 0.002503, 7.132904], [7.138443, 1.80225, 8.936428], [8.884518, 0.002503, 8.889151], [8.931795, 1.80225, 7.143076], [7.12827, 3.605774, 0.005775], [7.149196, 5.367703, 1.800549], [8.931795, 3.595602, 1.805522], [8.944044, 5.367703, 0.005775], [7.148738, 3.585306, 3.588578], [7.150062, 5.367703, 5.370975], [8.936768, 3.584849, 5.370975], [8.936768, 5.367703, 3.588121], [7.148738, 3.585306, 7.153372], [7.149196, 5.367703, 8.941402], [8.931795, 3.595602, 8.936428], [8.936768, 5.367703, 7.153829], [7.12827, 7.129632, 0.005775], [7.138443, 8.933156, 1.805522], [8.931795, 7.139804, 1.805522], [8.884518, 8.885879, 0.005775], [7.148738, 7.1501, 3.588578], [7.149196, 8.93813, 5.370975], [8.936768, 7.150557, 5.370975], [8.931795, 8.933156, 3.598874], [7.148738, 7.1501, 7.153372], [7.138443, 8.933156, 8.936428], [8.931795, 7.139804, 8.936428], [8.931795, 8.933156, 7.143076]]}, "relaxed_by_dft_angstrom": {"symbols": ["Hf", "Cu", "Cu", "Cu", "Cu", "Cu", "Cu", "Cu", "Cu", "Cu", "Cu", "Cu", "Cu", "Cu", "Cu", "Cu", "Cu", "Cu", "Cu", "Cu", "Cu", "Cu", "Cu", "Cu", "Cu", "Cu", "Cu", "Cu", "Cu", "Cu", "Cu", "Cu", "Cu", "Cu", "Cu", "Cu", "Cu", "Cu", "Cu", "Cu", "Cu", "Cu", "Cu", "Cu", "Cu", "Cu", "Cu", "Cu", "Cu", "Cu", "Cu", "Cu", "Cu", "Cu", "Cu", "Cu", "Cu", "Cu", "Cu", "Cu", "Cu", "Cu", "Cu", "Cu", "Cu", "Cu", "Cu", "Cu", "Cu", "Cu", "Cu", "Cu", "Cu", "Cu", "Cu", "Cu", "Cu", "Cu", "Cu", "Cu", "Cu", "Cu", "Cu", "Cu", "Cu", "Cu", "Cu", "Cu", "Cu", "Cu", "Cu", "Cu", "Cu", "Cu", "Cu", "Cu", "Cu", "Cu", "Cu", "Cu", "Cu", "Cu", "Cu", "Cu", "Cu", "Cu", "Cu", "Cu"], "cell": [[10.7304, 0.0, 0.0], [0.0, 10.7304, 0.0], [0.0, 0.0, 10.7304]], "positions": [[0.001141, 0.002503, 0.005775], [0.001141, 1.856997, 1.860269], [1.855636, 0.002503, 1.860269], [1.855636, 1.856997, 0.005775], [0.001141, 0.002503, 3.573127], [0.001141, 1.789299, 5.370975], [1.787937, 0.002503, 5.370975], [1.802053, 1.803415, 3.600788], [0.001141, 0.002503, 7.168823], [0.001141, 1.856997, 8.881681], [1.855636, 0.002503, 8.881681], [1.802053, 1.803415, 7.141162], [0.001141, 3.569855, 0.005775], [0.001141, 5.367703, 1.792571], [1.802053, 3.597516, 1.806687], [1.787937, 5.367703, 0.005775], [0.001141, 3.607119, 3.610392], [0.001141, 5.367703, 5.370975], [1.796472, 3.585941, 5.370975], [1.796472, 5.367703, 3.589213], [0.001141, 3.607119, 7.131559], [0.001141, 5.367703, 8.949379], [1.802053, 3.597516, 8.935263], [1.796472, 5.367703, 7.152737], [0.001141, 7.165551, 0.005775], [0.001141, 8.878409, 1.860269], [1.802053, 7.13789, 1.806687], [1.855636, 8.878409, 0.005775], [0.001141, 7.128287, 3.610392], [0.001141, 8.946107, 5.370975], [1.796472, 7.149465, 5.370975], [1.802053, 8.931991, 3.600788], [0.001141, 7.128287, 7.131559], [0.001141, 8.878409, 8.881681], [1.802053, 7.13789, 8.935263], [1.802053, 8.931991, 7.141162], [3.568494, 0.002503, 0.005775], [3.596155, 1.803415, 1.806687], [5.366341, 0.002503, 1.792571], [5.366341, 1.789299, 0.005775], [3.605758, 0.002503, 3.610392], [3.584579, 1.797833, 5.370975], [5.366341, 0.002503, 5.370975], [5.366341, 1.797833, 3.589213], [3.605758, 0.002503, 7.131559], [3.596155, 1.803415, 8.935263], [5.366341, 0.002503, 8.949379], [5.366341, 1.797833, 7.152737], [3.605758, 3.607119, 0.005775], [3.584579, 5.367703, 1.801105], [5.366341, 3.585941, 1.801105], [5.366341, 5.367703, 0.005775], [3.584402, 3.585764, 3.589036], [3.583367, 5.367703, 5.370975], [5.366341, 3.584729, 5.370975], [5.366341, 5.367703, 3.588001], [3.584402, 3.585764, 7.152914], [3.584579, 5.367703, 8.940845], [5.366341, 3.585941, 8.940845], [5.366341, 5.367703, 7.153949], [3.605758, 7.128287, 0.005775], [3.596155, 8.931991, 1.806687], [5.366341, 7.149465, 1.801105], [5.366341, 8.946107, 0.005775], [3.584402, 7.149642, 3.589036], [3.584579, 8.937573, 5.370975], [5.366341, 7.150677, 5.370975], [5.366341, 8.937573, 3.589213], [3.584402, 7.149642, 7.152914], [3.596155, 8.931991, 8.935263], [5.366341, 7.149465, 8.940845], [5.366341, 8.937573, 7.152737], [7.164189, 0.002503, 0.005775], [7.136528, 1.803415, 1.806687], [8.877047, 0.002503, 1.860269], [8.877047, 1.856997, 0.005775], [7.126925, 0.002503, 3.610392], [7.148103, 1.797833, 5.370975], [8.944745, 0.002503, 5.370975], [8.930629, 1.803415, 3.600788], [7.126925, 0.002503, 7.131559], [7.136528, 1.803415, 8.935263], [8.877047, 0.002503, 8.881681], [8.930629, 1.803415, 7.141162], [7.126925, 3.607119, 0.005775], [7.148103, 5.367703, 1.801105], [8.930629, 3.597516, 1.806687], [8.944745, 5.367703, 0.005775], [7.148281, 3.585764, 3.589036], [7.149315, 5.367703, 5.370975], [8.936211, 3.585941, 5.370975], [8.936211, 5.367703, 3.589213], [7.148281, 3.585764, 7.152914], [7.148103, 5.367703, 8.940845], [8.930629, 3.597516, 8.935263], [8.936211, 5.367703, 7.152737], [7.126925, 7.128287, 0.005775], [7.136528, 8.931991, 1.806687], [8.930629, 7.13789, 1.806687], [8.877047, 8.878409, 0.005775], [7.148281, 7.149642, 3.589036], [7.148103, 8.937573, 5.370975], [8.936211, 7.149465, 5.370975], [8.930629, 8.931991, 3.600788], [7.148281, 7.149642, 7.152914], [7.136528, 8.931991, 8.935263], [8.930629, 7.13789, 8.935263], [8.930629, 8.931991, 7.141162]]}}, {"cell": "close-packed stack, pure, with no fault", "dft_version": "0.2.0", "k_mesh": [17, 17, 6], "energy_eV": -159149.63501118048, "stress_GPa": [[0.0188, -0.0, 0.0], [-0.0, 0.0188, -0.0], [0.0, -0.0, -0.026]], "total_site_moment_bohr_magnetons": 0.0, "start_made_by": "the ideal lattice", "start_angstrom": {"symbols": ["Cu", "Cu", "Cu", "Cu", "Cu", "Cu", "Cu", "Cu", "Cu", "Cu", "Cu", "Cu", "Cu", "Cu", "Cu", "Cu", "Cu", "Cu", "Cu", "Cu", "Cu", "Cu", "Cu", "Cu"], "cell": [[5.058642, -0.0, 0.0], [2.529321, 4.380912, 0.0], [0.0, -0.0, 12.391091]], "positions": [[0.0, 0.0, 0.0], [1.26466, 2.190456, 0.0], [2.529321, -0.0, 0.0], [3.793981, 2.190456, 0.0], [1.26466, 0.730152, 2.065182], [2.529321, 2.920608, 2.065182], [3.793981, 0.730152, 2.065182], [5.058642, 2.920608, 2.065182], [2.529321, 1.460304, 4.130364], [3.793981, 3.65076, 4.130364], [5.058642, 1.460304, 4.130364], [6.323302, 3.65076, 4.130364], [3.793981, 2.190456, 6.195546], [2.529321, -0.0, 6.195546], [1.26466, 2.190456, 6.195546], [0.0, -0.0, 6.195546], [5.058642, 2.920608, 8.260728], [3.793981, 0.730152, 8.260728], [2.529321, 2.920608, 8.260728], [1.26466, 0.730152, 8.260728], [6.323302, 3.65076, 10.32591], [5.058642, 1.460304, 10.32591], [3.793981, 3.65076, 10.32591], [2.529321, 1.460304, 10.32591]]}, "relaxed_by_dft_angstrom": {"symbols": ["Cu", "Cu", "Cu", "Cu", "Cu", "Cu", "Cu", "Cu", "Cu", "Cu", "Cu", "Cu", "Cu", "Cu", "Cu", "Cu", "Cu", "Cu", "Cu", "Cu", "Cu", "Cu", "Cu", "Cu"], "cell": [[5.058642, 0.0, 0.0], [2.529321, 4.380912, 0.0], [0.0, 0.0, 12.391091]], "positions": [[-0.0, -0.0, 0.0], [1.26466, 2.190456, 0.0], [2.529321, -0.0, 0.0], [3.793981, 2.190456, 0.0], [1.26466, 0.730152, 2.065182], [2.529321, 2.920608, 2.065182], [3.793981, 0.730152, 2.065182], [5.058642, 2.920608, 2.065182], [2.529321, 1.460304, 4.130364], [3.793981, 3.65076, 4.130364], [5.058642, 1.460304, 4.130364], [6.323302, 3.65076, 4.130364], [3.793981, 2.190456, 6.195546], [2.529321, -0.0, 6.195546], [1.26466, 2.190456, 6.195546], [-0.0, -0.0, 6.195546], [5.058642, 2.920608, 8.260728], [3.793981, 0.730152, 8.260728], [2.529321, 2.920608, 8.260728], [1.26466, 0.730152, 8.260728], [6.323302, 3.65076, 10.32591], [5.058642, 1.460304, 10.32591], [3.793981, 3.65076, 10.32591], [2.529321, 1.460304, 10.32591]]}}, {"cell": "close-packed stack, pure, with a fault", "dft_version": "0.2.0", "k_mesh": [17, 17, 6], "energy_eV": -159149.56436518327, "stress_GPa": [[0.0863, -0.001, 0.0045], [-0.001, 0.0851, -0.0026], [0.0045, -0.0026, -0.3107]], "total_site_moment_bohr_magnetons": 0.0, "start_made_by": "the ideal lattice", "start_angstrom": {"symbols": ["Cu", "Cu", "Cu", "Cu", "Cu", "Cu", "Cu", "Cu", "Cu", "Cu", "Cu", "Cu", "Cu", "Cu", "Cu", "Cu", "Cu", "Cu", "Cu", "Cu", "Cu", "Cu", "Cu", "Cu"], "cell": [[5.058642, -0.0, 0.0], [2.529321, 4.380912, 0.0], [-1.26466, 0.730152, 12.391091]], "positions": [[0.0, 0.0, 0.0], [1.26466, 2.190456, 0.0], [2.529321, -0.0, 0.0], [3.793981, 2.190456, 0.0], [1.26466, 0.730152, 2.065182], [2.529321, 2.920608, 2.065182], [3.793981, 0.730152, 2.065182], [5.058642, 2.920608, 2.065182], [2.529321, 1.460304, 4.130364], [3.793981, 3.65076, 4.130364], [5.058642, 1.460304, 4.130364], [6.323302, 3.65076, 4.130364], [3.793981, 2.190456, 6.195546], [5.058642, 4.380912, 6.195546], [1.26466, 2.190456, 6.195546], [2.529321, 4.380912, 6.195546], [5.058642, 2.920608, 8.260728], [3.793981, 0.730152, 8.260728], [2.529321, 2.920608, 8.260728], [1.26466, 0.730152, 8.260728], [1.26466, 3.65076, 10.32591], [0.0, 1.460304, 10.32591], [3.793981, 3.65076, 10.32591], [2.529321, 1.460304, 10.32591]]}, "relaxed_by_dft_angstrom": {"symbols": ["Cu", "Cu", "Cu", "Cu", "Cu", "Cu", "Cu", "Cu", "Cu", "Cu", "Cu", "Cu", "Cu", "Cu", "Cu", "Cu", "Cu", "Cu", "Cu", "Cu", "Cu", "Cu", "Cu", "Cu"], "cell": [[5.058642, 0.0, 0.0], [2.529321, 4.380912, 0.0], [-1.26466, 0.730152, 12.391091]], "positions": [[2.9e-05, -1.7e-05, 0.003569], [1.264689, 2.190439, 0.003569], [2.52935, -1.7e-05, 0.003569], [3.79401, 2.190439, 0.003569], [1.264682, 0.730139, 2.069665], [2.529342, 2.920595, 2.069665], [3.794003, 0.730139, 2.069665], [5.058663, 2.920595, 2.069665], [2.52933, 1.460299, 4.131481], [3.793991, 3.650755, 4.131481], [5.058651, 1.460299, 4.131481], [6.323312, 3.650755, 4.131481], [3.793972, 2.190461, 6.194429], [5.058632, 4.380917, 6.194429], [1.264651, 2.190461, 6.194429], [2.529311, 4.380917, 6.194429], [5.05862, 2.920621, 8.256245], [3.79396, 0.730165, 8.256245], [2.529299, 2.920621, 8.256245], [1.264639, 0.730165, 8.256245], [1.264631, 3.650777, 10.322341], [-2.9e-05, 1.460321, 10.322341], [3.793952, 3.650777, 10.322341], [2.529292, 1.460321, 10.322341]]}}, {"cell": "close-packed stack, one Hf, with no fault", "k_mesh": [17, 17, 6], "energy_eV": -168250.65793496394, "stress_GPa": [[-0.5992, 0.0, -0.0], [0.0, -0.5992, -0.0], [-0.0, -0.0, 0.1049]], "total_site_moment_bohr_magnetons": 0.0, "start_made_by": "the ideal lattice", "start_angstrom": {"symbols": ["Hf", "Cu", "Cu", "Cu", "Cu", "Cu", "Cu", "Cu", "Cu", "Cu", "Cu", "Cu", "Cu", "Cu", "Cu", "Cu", "Cu", "Cu", "Cu", "Cu", "Cu", "Cu", "Cu", "Cu"], "cell": [[5.123696, 0.0, 0.0], [2.561848, 4.437251, 0.0], [0.0, 0.0, 12.55044]], "positions": [[0.0, 0.0, 0.0], [1.280924, 2.218625, 0.0], [2.561848, 0.0, 0.0], [3.842772, 2.218625, 0.0], [1.280924, 0.739542, 2.09174], [2.561848, 2.958167, 2.09174], [3.842772, 0.739542, 2.09174], [5.123696, 2.958167, 2.09174], [2.561848, 1.479084, 4.18348], [3.842772, 3.697709, 4.18348], [5.123696, 1.479084, 4.18348], [6.40462, 3.697709, 4.18348], [3.842772, 2.218625, 6.27522], [2.561848, 0.0, 6.27522], [1.280924, 2.218625, 6.27522], [0.0, 0.0, 6.27522], [5.123696, 2.958167, 8.36696], [3.842772, 0.739542, 8.36696], [2.561848, 2.958167, 8.36696], [1.280924, 0.739542, 8.36696], [6.40462, 3.697709, 10.4587], [5.123696, 1.479084, 10.4587], [3.842772, 3.697709, 10.4587], [2.561848, 1.479084, 10.4587]]}, "relaxed_by_dft_angstrom": {"symbols": ["Hf", "Cu", "Cu", "Cu", "Cu", "Cu", "Cu", "Cu", "Cu", "Cu", "Cu", "Cu", "Cu", "Cu", "Cu", "Cu", "Cu", "Cu", "Cu", "Cu", "Cu", "Cu", "Cu", "Cu"], "cell": [[5.123696, 0.0, 0.0], [2.561848, 4.437251, 0.0], [0.0, 0.0, 12.55044]], "positions": [[0.0, -0.0, 0.0], [1.280924, 2.218625, 0.0], [2.561848, -0.0, 0.0], [3.842772, 2.218625, 0.0], [1.304557, 0.753186, 2.195252], [2.561848, 2.930878, 2.195252], [3.819139, 0.753186, 2.195252], [5.123696, 2.958167, 2.079024], [2.561848, 1.479084, 4.265339], [3.851263, 3.692807, 4.212282], [5.123696, 1.488888, 4.212282], [6.396129, 3.692807, 4.212282], [3.842772, 2.218625, 6.27522], [2.561848, -0.0, 6.27522], [1.280924, 2.218625, 6.27522], [0.0, -0.0, 6.27522], [5.123696, 2.958167, 8.285101], [3.834281, 0.744444, 8.338158], [2.561848, 2.948363, 8.338158], [1.289415, 0.744444, 8.338158], [6.380987, 3.684065, 10.355188], [5.123696, 1.506372, 10.355188], [3.866405, 3.684065, 10.355188], [2.561848, 1.479084, 10.471416]]}}, {"cell": "close-packed stack, one Hf in layer 1 from a fault", "k_mesh": [17, 17, 6], "energy_eV": -168250.63251956328, "stress_GPa": [[-0.5706, -0.0177, -0.0234], [-0.0177, -0.591, 0.0135], [-0.0234, 0.0135, 0.0471]], "total_site_moment_bohr_magnetons": 0.0, "start_made_by": "the ideal lattice", "start_angstrom": {"symbols": ["Hf", "Cu", "Cu", "Cu", "Cu", "Cu", "Cu", "Cu", "Cu", "Cu", "Cu", "Cu", "Cu", "Cu", "Cu", "Cu", "Cu", "Cu", "Cu", "Cu", "Cu", "Cu", "Cu", "Cu"], "cell": [[5.123696, 0.0, 0.0], [2.561848, 4.437251, 0.0], [-1.280924, 0.739542, 12.55044]], "positions": [[0.0, 0.0, 0.0], [1.280924, 2.218625, 0.0], [2.561848, 0.0, 0.0], [3.842772, 2.218625, 0.0], [1.280924, 0.739542, 2.09174], [2.561848, 2.958167, 2.09174], [3.842772, 0.739542, 2.09174], [5.123696, 2.958167, 2.09174], [2.561848, 1.479084, 4.18348], [3.842772, 3.697709, 4.18348], [5.123696, 1.479084, 4.18348], [6.40462, 3.697709, 4.18348], [3.842772, 2.218625, 6.27522], [5.123696, 4.437251, 6.27522], [1.280924, 2.218625, 6.27522], [2.561848, 4.437251, 6.27522], [5.123696, 2.958167, 8.36696], [3.842772, 0.739542, 8.36696], [2.561848, 2.958167, 8.36696], [1.280924, 0.739542, 8.36696], [1.280924, 3.697709, 10.4587], [-0.0, 1.479084, 10.4587], [3.842772, 3.697709, 10.4587], [2.561848, 1.479084, 10.4587]]}, "relaxed_by_dft_angstrom": {"symbols": ["Hf", "Cu", "Cu", "Cu", "Cu", "Cu", "Cu", "Cu", "Cu", "Cu", "Cu", "Cu", "Cu", "Cu", "Cu", "Cu", "Cu", "Cu", "Cu", "Cu", "Cu", "Cu", "Cu", "Cu"], "cell": [[5.123696, 0.0, 0.0], [2.561848, 4.437251, 0.0], [-1.280924, 0.739542, 12.55044]], "positions": [[-0.005296, 0.003057, -0.007883], [1.297925, 2.20881, -0.005044], [2.558285, 0.01727, 0.012888], [3.826034, 2.213076, 0.012888], [1.311326, 0.750095, 2.196444], [2.567909, 2.926561, 2.196444], [3.826014, 0.749217, 2.208209], [5.131122, 2.95388, 2.071917], [2.561704, 1.479167, 4.276041], [3.854284, 3.691063, 4.211622], [5.130316, 1.489391, 4.209504], [6.399003, 3.686823, 4.209504], [3.850286, 2.220348, 6.27522], [5.125962, 4.429882, 6.27522], [1.27397, 2.222641, 6.283583], [2.558684, 4.439078, 6.264317], [5.110756, 2.965638, 8.324981], [3.837938, 0.742333, 8.332602], [2.569366, 2.963827, 8.31393], [1.279782, 0.730201, 8.31393], [1.279247, 3.671955, 10.35011], [0.021465, 1.493413, 10.35011], [3.838976, 3.699901, 10.469634], [2.526686, 1.499384, 10.358226]]}}, {"cell": "close-packed stack, one Hf in layer 2 from a fault", "k_mesh": [17, 17, 6], "energy_eV": -168250.63782166346, "stress_GPa": [[-0.6595, 0.0161, 0.0541], [0.0161, -0.6409, -0.0312], [0.0541, -0.0312, 0.2163]], "total_site_moment_bohr_magnetons": 0.0, "start_made_by": "the ideal lattice", "start_angstrom": {"symbols": ["Cu", "Cu", "Cu", "Cu", "Hf", "Cu", "Cu", "Cu", "Cu", "Cu", "Cu", "Cu", "Cu", "Cu", "Cu", "Cu", "Cu", "Cu", "Cu", "Cu", "Cu", "Cu", "Cu", "Cu"], "cell": [[5.123696, 0.0, 0.0], [2.561848, 4.437251, 0.0], [-1.280924, 0.739542, 12.55044]], "positions": [[0.0, 0.0, 0.0], [1.280924, 2.218625, 0.0], [2.561848, 0.0, 0.0], [3.842772, 2.218625, 0.0], [1.280924, 0.739542, 2.09174], [2.561848, 2.958167, 2.09174], [3.842772, 0.739542, 2.09174], [5.123696, 2.958167, 2.09174], [2.561848, 1.479084, 4.18348], [3.842772, 3.697709, 4.18348], [5.123696, 1.479084, 4.18348], [6.40462, 3.697709, 4.18348], [3.842772, 2.218625, 6.27522], [5.123696, 4.437251, 6.27522], [1.280924, 2.218625, 6.27522], [2.561848, 4.437251, 6.27522], [5.123696, 2.958167, 8.36696], [3.842772, 0.739542, 8.36696], [2.561848, 2.958167, 8.36696], [1.280924, 0.739542, 8.36696], [1.280924, 3.697709, 10.4587], [-0.0, 1.479084, 10.4587], [3.842772, 3.697709, 10.4587], [2.561848, 1.479084, 10.4587]]}, "relaxed_by_dft_angstrom": {"symbols": ["Cu", "Cu", "Cu", "Cu", "Hf", "Cu", "Cu", "Cu", "Cu", "Cu", "Cu", "Cu", "Cu", "Cu", "Cu", "Cu", "Cu", "Cu", "Cu", "Cu", "Cu", "Cu", "Cu", "Cu"], "cell": [[5.123696, 0.0, 0.0], [2.561848, 4.437251, 0.0], [-1.280924, 0.739542, 12.55044]], "positions": [[-0.032482, -0.012145, -0.092889], [1.275201, 2.252828, -0.092889], [2.582471, -0.011907, -0.101528], [3.841396, 2.21942, 0.00309], [1.281716, 0.739084, 2.085176], [2.563387, 2.957278, 2.098393], [3.843281, 0.740477, 2.098532], [5.123141, 2.957259, 2.098532], [2.591317, 1.488664, 4.283487], [3.84921, 3.667398, 4.283487], [5.105897, 1.48936, 4.288097], [6.406331, 3.696721, 4.176938], [3.843917, 2.217964, 6.359126], [5.131598, 4.432689, 6.311746], [1.28485, 2.227056, 6.297157], [2.55651, 4.429636, 6.297157], [5.130688, 2.956982, 8.36643], [3.847294, 0.734079, 8.36643], [2.554654, 2.96232, 8.361323], [1.275898, 0.742444, 8.357896], [1.28818, 3.69352, 10.417658], [-0.004663, 1.481776, 10.429091], [3.831097, 3.692117, 10.405981], [2.560854, 1.491991, 10.405981]]}}, {"cell": "close-packed stack, one Hf in layer 3 from a fault", "k_mesh": [17, 17, 6], "energy_eV": -168250.624218354, "stress_GPa": [[-0.6214, 0.0061, 0.0374], [0.0061, -0.6144, -0.0216], [0.0374, -0.0216, 0.1095]], "total_site_moment_bohr_magnetons": 0.0, "start_made_by": "the ideal lattice", "start_angstrom": {"symbols": ["Cu", "Cu", "Cu", "Cu", "Cu", "Cu", "Cu", "Cu", "Hf", "Cu", "Cu", "Cu", "Cu", "Cu", "Cu", "Cu", "Cu", "Cu", "Cu", "Cu", "Cu", "Cu", "Cu", "Cu"], "cell": [[5.123696, 0.0, 0.0], [2.561848, 4.437251, 0.0], [-1.280924, 0.739542, 12.55044]], "positions": [[0.0, 0.0, 0.0], [1.280924, 2.218625, 0.0], [2.561848, 0.0, 0.0], [3.842772, 2.218625, 0.0], [1.280924, 0.739542, 2.09174], [2.561848, 2.958167, 2.09174], [3.842772, 0.739542, 2.09174], [5.123696, 2.958167, 2.09174], [2.561848, 1.479084, 4.18348], [3.842772, 3.697709, 4.18348], [5.123696, 1.479084, 4.18348], [6.40462, 3.697709, 4.18348], [3.842772, 2.218625, 6.27522], [5.123696, 4.437251, 6.27522], [1.280924, 2.218625, 6.27522], [2.561848, 4.437251, 6.27522], [5.123696, 2.958167, 8.36696], [3.842772, 0.739542, 8.36696], [2.561848, 2.958167, 8.36696], [1.280924, 0.739542, 8.36696], [1.280924, 3.697709, 10.4587], [-0.0, 1.479084, 10.4587], [3.842772, 3.697709, 10.4587], [2.561848, 1.479084, 10.4587]]}, "relaxed_by_dft_angstrom": {"symbols": ["Cu", "Cu", "Cu", "Cu", "Cu", "Cu", "Cu", "Cu", "Hf", "Cu", "Cu", "Cu", "Cu", "Cu", "Cu", "Cu", "Cu", "Cu", "Cu", "Cu", "Cu", "Cu", "Cu", "Cu"], "cell": [[5.123696, 0.0, 0.0], [2.561848, 4.437251, 0.0], [-1.280924, 0.739542, 12.55044]], "positions": [[-0.000864, 0.000499, -0.083425], [1.274784, 2.22217, -0.030468], [2.560168, -0.007337, -0.019856], [3.848286, 2.223749, -0.019856], [1.250966, 0.728315, 1.995899], [2.556592, 2.989725, 1.995899], [3.862879, 0.727933, 1.991234], [5.122827, 2.958669, 2.104705], [2.561234, 1.479438, 4.183395], [3.842585, 3.697817, 4.183859], [5.123236, 1.479173, 4.184563], [6.404313, 3.698063, 4.184563], [3.872277, 2.229484, 6.374292], [5.129045, 4.406269, 6.374292], [1.261008, 2.230124, 6.379351], [2.562802, 4.4367, 6.265177], [5.122528, 2.958841, 8.448747], [3.850308, 0.735191, 8.398868], [2.565773, 2.967345, 8.386078], [1.274939, 0.731554, 8.386078], [1.28817, 3.691728, 10.454202], [0.008802, 1.475799, 10.454202], [3.835521, 3.701896, 10.46335], [2.553565, 1.483866, 10.44925]]}}], "run_times": ["r²SCAN equation of state in the DFT code (1 atoms): 16 s on 16 vCPUs (Intel Xeon).", "vibrations with the learned potential PET-OMat (108 atoms): 66 s on 16 vCPUs (Intel Xeon).", "search for sites, and vibrations, with the learned potential PET-OMat (108 atoms): 86 s on 16 vCPUs (Intel Xeon).", "r²SCAN relaxation, 4 runs (24 to 108 atoms): 39 to 532 s each on 16 vCPUs (AMD EPYC, Intel Xeon).", "r²SCAN relaxation, 4 runs (24 atoms): 69 to 620 s each on 60 vCPUs (AMD EPYC).", "search for states of lower symmetry with the learned potential PET-OMat (24 atoms): 20 s on 16 vCPUs (Intel Xeon)."]}